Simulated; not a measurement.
{"formula": "TiAu", "space_group": "P4/nmm", "property": "Bader charges", "method": {"name": "r²SCAN, with Bader's analysis of the density", "program": "our DFT code", "known_error": "In our tests on over 100 crystals, our DFT code's and VASP's mean charges of an element differed by 0.01 e in the median, and by about 0.3 e at most, in perchlorates, where our DFT code's match a calculation with all the electrons."}, "notes": ["A Bader charge is not an oxidation state: in a salt it's usually smaller, and in an alloy it also counts how the atoms share the space.", "Our own script averages the atoms' charges, and gives any maximum of the density on a bond between two like atoms of a non-metal or metalloid to those atoms.", "Electrons between the atoms, as in an electride, count as an atom's unless the density has a maximum there.", "The values leave out spin–orbit coupling.", "The remaining notes are on the crystal's structure and ground state.", "A real form can lie above another if it is made at high pressure or temperature. DFT can also misrank two forms, as r²SCAN puts rutile above anatase, and hcp Co above bcc."], "caution": "The crystal's structure or ground state is in some doubt; see the notes after the results.", "values": {"mean_charges_e": {"Ti": 1.03, "Au": -1.03}, "mean_basin_volumes_Å3": {"Ti": 12.4, "Au": 21.3}}, "structure": {"origin_choice": 2, "cell": {"a": 3.326, "c": 6.085}, "sites": [["Ti", "2c", 0.25, 0.25, 0.136], ["Au", "2c", 0.25, 0.25, 0.6395]], "relaxed_in": "r²SCAN", "starting_structure": "a calculated one from the Materials Project"}, "ground_state": {"method": "r²SCAN", "program": "our DFT code", "energy_above_hull_meV_per_atom": 6, "magnetic_order": "none"}, "notes_on_the_results": {"notes": ["The remaining notes are on the crystal's structure and ground state.", "The crystal lies 6 meV per atom above another structure of this formula, one from the Materials Project in space group Pmma."]}, "run_times": {"this_property": ["Our DFT code, r²SCAN single point with Bader charges (4 atoms, 3,150 k-points): 34 s on 4 vCPUs (AMD EPYC)."]}}